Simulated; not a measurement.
{"formula": "SrMoO4", "space_group": "I4_1/a", "property": "sound speeds, the Debye temperature, and rough estimates of the thermal conductivity", "method": {"name": "Christoffel's equation for sound, starting from the crystal as relaxed in vdW-DF-cx", "program": "VASP 6.6.1", "run_in": "vdW-DF-cx", "by_quantity": ["Debye temperature, longitudinal speed of sound, transverse speed of sound: vdW-DF-cx, from the elastic constants"], "in_general": "The elastic constants, from strained cells in the ground state's own method, give the speeds and the Debye temperature. Cahill's model gives the conductivity of a glass, and Slack's formula a rough one for the crystal, with no scattering calculated and the anharmonicity guessed from Poisson's ratio. In our test on 51 measured crystals, with r²SCAN's elastic constants, Slack's was typically off by a factor of 2.6, either way. The ground state's own program gives the stresses. Our own scripts fit the elastic constants to them, and apply the published formulas."}, "values": {"longitudinal_sound_speed_of_a_polycrystal_in_km/s": 4.98, "shear_sound_speed_of_a_polycrystal_in_km/s": 2.7, "Debye_mean_of_the_sound_speeds_in_km/s": 3.0, "highest_sound_speed_in_any_direction_in_km/s": 5.52, "lowest_sound_speed_in_any_direction_in_km/s": 2.14, "acoustic_impedance_of_a_polycrystal_in_MRayl": 23.5, "Debye_temperature_from_the_elastic_constants_in_K": 366, "least_lattice_thermal_conductivity_at_300_K_by_Cahill's_model_in_W/(m_K)": 0.88, "lattice_thermal_conductivity_at_300_K_by_Slack's_formula_in_W/(m_K)": 3.3}, "structure": {"origin_choice": 2, "cell": {"a": 5.395, "c": 11.951}, "sites": [["Sr", "4a", 0, 0.25, 0.125], ["Mo", "4b", 0, 0.25, 0.625], ["O", "16f", 0.1395, 0.0125, 0.7071]], "relaxed_in": "vdW-DF-cx", "starting_structure": "a measured one from the Crystallography Open Database"}, "notes_on_the_results": {"notes": ["Sound, from the elastic constants by VASP's vdW-DF-cx: in a polycrystal 4.98 km/s lengthwise and 2.70 in shear, from a bulk modulus of 71.1 GPa, a shear modulus of 34.5 GPa and a density of 4.73 g/cm³. Its acoustic impedance is 23.5 MRayl.", "The three waves' speeds in km/s are 5.10, 3.01 and 2.71 along a; 4.69, 2.71 and 2.71 along c. Over all directions they range from 2.14 to 5.52.", "Debye temperature: 366 K, from a mean speed of 3.00 km/s, which is over the single crystal's directions and weights the slowest waves most.", "Cahill's model gives 0.88 W/(m K) at 300 K for the conductivity that its lattice would have as a glass, which is roughly the least that it could have.", "Slack's formula gives 3.3 W/(m K) at 300 K, for 12 atoms in the primitive cell and a Grüneisen parameter of 1.72, which is only guessed from Poisson's ratio, 0.29. No scattering of phonons was calculated."]}, "run_times": {"this_calculation": ["The learned potential PET-OMat, finite-difference Hessian to precondition DFT's relaxation, 5 runs (12 atoms): 8 to 11 s each on 4 vCPUs (AMD EPYC), summing to 50 s.", "VASP, vdW-DF-cx relaxation in a fixed cell for the elastic constants, 5 runs (12 atoms, 128 k-points): from 96 s (2 steps) to 10 min (4 steps) on 16 vCPUs, summing to 28 min.", "Together these used 7.5 vCPU-hours."]}}